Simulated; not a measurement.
{"formula": "GdVO4", "space_group": "P4/nbm", "property": "magnetic ordering temperature, exchange couplings and magnons", "method": {"name": "r²SCAN fit to collinear orders' energies, with a classical Monte Carlo", "program": "The DFT code and UppASD 6.0.2", "known_error": "Our tests had too few crystals with such spins to give its error."}, "notes": ["These values belong to the calculated collinear order, which may well not be the real one, and another order would have others.", "The couplings are from the energies of collinear orders, with the relaxed crystal held. 15 runs were made, in cells of up to 24 atoms. The k-meshes have 30 to 60 points.", "The model leaves out anisotropy, which can hold a collinear order against a small gain.", "The Curie–Weiss temperature is much rougher than an ordering temperature, and can have the wrong sign where couplings compete.", "A coupling's neighbours are the number of such pairs that an atom of its first site has, on average.", "With the same couplings, quantum spins S would have mean-field and Curie–Weiss temperatures (S + 1)/S times as large as these classical ones.", "The model leaves out the spins' dipolar energy, which matters where they order at a few kelvin.", "The remaining notes are on the crystal's structure and ground state.", "The gap in r²SCAN is typically 20 to 30% too narrow, by our tests.", "r²SCAN can choose the wrong magnetic order, or give one to a crystal that really has none."], "caution": "Some of these results are doubtful; see the notes after them.", "structure": {"origin_choice": 2, "cell": {"a": 5.521, "c": 4.753}, "sites": [["Gd", "2a", 0.25, 0.25, 0], ["V", "2d", 0.75, 0.25, 0.5], ["O", "8m", 0.0815, 0.9185, 0.2641]], "relaxed_in": "r²SCAN", "starting_structure": "a calculated one from the Open Quantum Materials Database"}, "values": {"neel_temperature_K": null, "mean_field_temperature_K": null, "curie_weiss_temperature_K": -3.9, "model_keeps_the_order": false, "magnon_bandwidth_meV": null, "mean_spins_with_what_they_induce_μB": {"Gd": 7.0}, "chief_couplings": [{"pair": "Gd–Gd", "distance_Å": 3.9, "neighbours": 4, "spins": "opposed", "J_meV": -0.23}, {"pair": "Gd–Gd", "distance_Å": 4.75, "neighbours": 2, "spins": "parallel", "J_meV": -0.03}, {"pair": "Gd–Gd", "distance_Å": 5.52, "neighbours": 4, "spins": "parallel", "J_meV": -0.01}, {"pair": "Gd–Gd", "distance_Å": 6.15, "neighbours": 8, "spins": "opposed", "J_meV": 0.0}, {"pair": "Gd–Gd", "distance_Å": 7.29, "neighbours": 8, "spins": "parallel", "J_meV": 0.0}, {"pair": "Gd–Gd", "distance_Å": 7.81, "neighbours": 4, "spins": "parallel", "J_meV": 0.0}]}, "ground_state": {"method": "r²SCAN", "program": "dft", "energy_above_hull_meV_per_atom": 75, "magnetic_order": "antiferromagnetic"}, "notes_on_the_results": {"notes": ["They are fitted to E = −Σ J e·e over pairs of unit vectors, so a positive J favours parallel spins. There are 6 couplings, out to 7.8 Å, which take in those of longer bonds. The fit misses the energies by 0.00 meV per spin, where those energies span 0.96 meV per spin.", "All of one atom's couplings add up to: Gd +0.84 meV. In such a sum each counts as positive where it favours this order. In the model, parallel spins lie 0.93 meV per spin above this order, with the structure held.", "Cooled in UppASD, the model ends in another collinear order, 0.03 meV per spin below this order. That gain is 6.6% of the cooled state's energy. In that state the Gd–Gd pairs at 4.75 Å that are parallel in this order have a mean cosine of −1.00, and the Gd–Gd pairs at 6.15 Å that are opposed in this order have a mean cosine of +1.00.", "In a classical Monte Carlo (UppASD) the cooled state orders at 2.0 K, against 3.5 K in mean field. Since that state isn't the collinear order that was calculated, neither of its temperatures is given as a value.", "The remaining notes are on the crystal's structure and ground state.", "The crystal's relaxation began in space group P2/c with 12 atoms in the primitive cell, and ended within 0.03 Å of the higher symmetry of space group P4/nbm.", "The crystal lies 75 meV per atom above another structure of this formula, a measured one (COD 1527824) in space group I4_1/amd."]}, "run_times": {"this_property": ["r²SCAN single point, 11 runs (spin-polarised): from 21 s (12 atoms, 60 k-points) to 81 s (24 atoms, 36 k-points) on 4 vCPUs (Intel Xeon), summing to 8.7 min.", "r²SCAN single point, 4 runs (24 atoms, spin-polarised): from 10 s to 24 s (both of those: 40 k-points) on 16 vCPUs, summing to 59 s.", "UppASD, classical Heisenberg Monte Carlo temperature scan with the model's ground state (2 spins and 30 couplings per cell, supercells of some thousands of spins): 35 s on 16 vCPUs (AMD EPYC).", "Together these used 60 vCPU-minutes."]}}